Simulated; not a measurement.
{"formula": "RbTlTiO3", "space_group": "Cmcm", "property": "effective masses", "method": {"name": "r²SCAN without spin–orbit coupling or phonons, as the bare bands' conductivity masses, averaged over each edge's carriers at 300 K", "program": "The DFT code and BoltzTraP2 26.3.1", "known_error": "In our tests against HSE06 with spin–orbit coupling, r²SCAN's mean masses were 8% off for the electrons of 12 semiconductors and 13% off for the holes of nine, which were mostly too light."}, "notes": ["A carrier's mass is the harmonic mean over directions.", "The distance to the next band is the least at one k-point, among the states within 0.1 eV of the edge.", "Spin–orbit coupling on its heavy atoms can change the masses markedly.", "Coordinates of k are in the reciprocal axes of the conventional cell.", "The remaining notes are on the crystal's structure and ground state.", "In a wide-gap oxide of Ti, V, Nb, Ta, Mo or W, the gap in r²SCAN is typically 0 to 15% below the measured edge of absorption, by our tests."], "values": {"electron_mass_mₑ": 2.1, "electron_masses_by_direction_mₑ": {"along c": 1.4, "along a": 1.6, "along b": 12}, "electron_density_of_states_mass_mₑ": 2.5, "effective_density_of_conduction_states_at_300_K_per_cm3": 1e+20, "conduction_bottom_at": "zone-boundary point k = (0, 1, 0)", "distance_to_the_next_conduction_band_eV": 0.59, "hole_mass_mₑ": 2.3, "hole_masses_by_direction_mₑ": {"along a": 1.1, "along c": 3.2, "along b": 9.1}, "hole_density_of_states_mass_mₑ": 6.5, "effective_density_of_valence_states_at_300_K_per_cm3": 4.2e+20, "valence_top_at": "near k = (0.45, 0.14, 0.36)", "distance_to_the_next_valence_band_eV": 0.0}, "structure": {"cell": {"a": 5.664, "b": 15.044, "c": 5.398}, "sites": [["Rb", "4c", 0, 0.2454, 0.25], ["Tl", "4c", 0, 0.5901, 0.25], ["Ti", "4c", 0, 0.9557, 0.25], ["O", "4c", 0, 0.8398, 0.25], ["O", "8e", 0.2214, 0, 0]], "relaxed_in": "r²SCAN", "starting_structure": "a calculated one, made by putting other elements into a structure from the Materials Project or the Crystallography Open Database and relaxing it with the learned potential PET-OMat"}, "ground_state": {"method": "r²SCAN", "program": "dft", "energy_above_hull_meV_per_atom": 17, "magnetic_order": "none"}, "run_times": {"this_property": ["r²SCAN single point with band energies, 2 runs (12 atoms, 36 k-points): 10 s (bands at 1 k-point) and 22 s (bands at 50 k-points) on 4 vCPUs (Intel Xeon).", "r²SCAN single point with band energies, 5 runs (12 atoms, 36 k-points): from 12 s (bands at 142 k-points) to 19 s (bands at 257 k-points) on 16 vCPUs (Intel Xeon), summing to 75 s.", "BoltzTraP2, band interpolation and Boltzmann transport (12 atoms, 3 bands, 664 irreducible k-points): 17 s on 4 vCPUs (AMD EPYC).", "Together these used 23 vCPU-minutes."]}}